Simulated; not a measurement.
{"material": "amorphous Y₀.₆Er₀.₄O₁.₅ on SiGe", "family": "amorphous insulators on silicon, germanium and other cubic channels", "design": {"channel": "SiGe", "host": "Y", "guest": "Er", "share": 0.4, "nitrogen": 0}, "what": "one periodic stack of amorphous Y₀.₆Er₀.₄O₁.₅ and SiGe(001), with two interfaces", "formula": "Er18Y28Ge44O85Si44", "method": "A stack is periodic, with two abrupt interfaces on SiGe(001), and has no native oxide, interlayer, hydrogen or fixed charge. The insulator has just enough extra anions to take the electrons of the faces' cut bonds. The channel is an unstrained, ordered cell of eight atoms, and not a random alloy. The insulator was melted and quenched between the faces by the learned potential PET-MAD, with every mass set to 25 u, under restraints that keep the channel whole, its back bonds free of anions, the anions apart and the film unpolarised. Then r²SCAN relaxed it for up to about eight steps at one k-point, with the channel's inner planes held, and lined up the two sides by the potentials at their atoms. The insulator's edges are medians over 6 cells of the glass alone, which PET-MAD quenched and r²SCAN relaxed. They are from PBE0 with 1/ε∞ of exact exchange, in one snapshot of PET-MAD's zero-point and 300 K vibrations. The channel's edges are HSE06's at r²SCAN's lattice, with the valence edge raised as spin–orbit coupling raises r²SCAN's. The code is our DFT code, but for the channel's lattice and spin–orbit shift and the glass's ε∞, which are VASP's.", "check_against_measurements": {"summary": "This method failed its check, against internal photoemission from one group on 12 channels and photoemission from seven groups on silicon. Between channels, a change in the insulator's conduction edge over the channel's valence edge was 0.68 eV off (root mean square), where 0.5 was allowed and predicting no change gives 0.70. A change of insulator was 0.69 eV off for electrons, against 0.64, and 0.87 for holes, against 0.92. Without silica, both were about twice as far off as predicting no change. Against internal photoemission, the conduction edges of insulators other than silica lay 0.5 eV too low on silicon, on average, and 0.5 eV too high on germanium. Barriers for holes were 0.7 eV too high on average, and Al₂O₃'s and HfO₂'s on silicon 0.9 to 2.3 eV too high. Nine of the alloy channels weren't compared, SiGe among them. The channel's gap, which the barrier for electrons subtracts, is unchecked, as are the density, the permittivity and the bonds.", "properties": {}}, "known_limit": "Where our DFT code holds a lanthanide's 4f shell in the core, it uses pslibrary's PAW files with an added f projector. That projector was set by agreement with VASP, so a repeat in VASP isn't wholly independent.", "caveats": ["The potential feels no long-range field, and it sets where the ions near the interface end up, and so the interface's dipole. Melting eight pairs again in r²SCAN moved their mean barriers by up to 0.7 eV, and the standard errors leave that out.", "A stack has a gap if r²SCAN gives it over 0.3 eV at its one k-point. The others are averaged in, and the mean is unsound if they are the majority.", "The learned potential treated Er as Y. DFT has Er with its 4f shell in the core, so the edges leave out any 4f levels.", "By our own rule, a cell is partly crystallised if its cations' strongest Bragg peak is over half a perfect crystal's. Glassy ones have 0.15 to 0.4 of it, and some lie between.", "The hybrid's gaps of these glasses can miss those of real films by about 2 eV either way. Silica's is 9.9 eV against a measured 8.9 (Afanas'ev and Stesmans, 2000)."], "this_stack": {"electron_barrier_ev": 1.538, "hole_barrier_ev": 3.188, "r2scan_gap_at_one_k_point_ev": 1.056}, "mean_of_all_stacks": {"electron_barrier_ev": 1.859, "hole_barrier_ev": 2.867, "percent_with_a_gap": 100.0}, "partly_crystallised": false, "strongest_bragg_peak_of_the_cations": 0.226, "mean_atom_of_the_channel_faces": {"bonds_to_insulator_anions": 2.062, "bonds_to_insulator_cations": 0.0, "bonds_along_the_face": 0.0, "share_with_under_four_bonds": 0.0}, "largest_force_left_ev_angstrom": 0.433, "quench_ps": 13.8, "structure_from_learned_potential": {"lattice_angstrom": [[11.106, 0.0, 0.0], [0.0, 11.106, 0.0], [0.0, 0.0, 31.796]], "sites_fractional": [["Si", 0.9873, 0.9826, 0.4413], ["Ge", 0.2945, 0.2721, 0.4411], ["Si", 0.9892, 0.4851, 0.4385], ["Ge", 0.264, 0.7595, 0.4344], ["Si", 0.4741, 0.9721, 0.438], ["Ge", 0.7664, 0.2738, 0.4373], ["Si", 0.5013, 0.4867, 0.4349], ["Ge", 0.7637, 0.7763, 0.4371], ["Si", 0.1342, 0.3772, 0.3978], ["Ge", 0.385, 0.1222, 0.3939], ["Si", 0.1191, 0.8769, 0.3942], ["Ge", 0.3853, 0.6219, 0.393], ["Si", 0.6271, 0.3773, 0.3902], ["Ge", 0.8823, 0.1221, 0.3967], ["Si", 0.617, 0.878, 0.3932], ["Ge", 0.8839, 0.6285, 0.3954], ["Si", 0.0081, 0.2507, 0.3525], ["Ge", 0.2457, 0.0038, 0.3507], ["Si", 0.0045, 0.7507, 0.3498], ["Ge", 0.248, 0.502, 0.3504], ["Si", 0.5054, 0.2482, 0.3492], ["Ge", 0.7469, 0.0045, 0.351], ["Si", 0.5052, 0.7488, 0.3491], ["Ge", 0.7522, 0.507, 0.3496], ["Si", 0.1223, 0.125, 0.3056], ["Ge", 0.3778, 0.375, 0.3056], ["Si", 0.1223, 0.625, 0.3056], ["Ge", 0.3778, 0.875, 0.3056], ["Si", 0.6223, 0.125, 0.3056], ["Ge", 0.8778, 0.375, 0.3056], ["Si", 0.6223, 0.625, 0.3056], ["Ge", 0.8778, 0.875, 0.3056], ["Si", 0.0027, 0.0, 0.262], ["Ge", 0.2472, 0.25, 0.262], ["Si", 0.0027, 0.5, 0.262], ["Ge", 0.2472, 0.75, 0.262], ["Si", 0.5027, 0.0, 0.262], ["Ge", 0.7472, 0.25, 0.262], ["Si", 0.5027, 0.5, 0.262], ["Ge", 0.7472, 0.75, 0.262], ["Si", 0.1223, 0.375, 0.2183], ["Ge", 0.3778, 0.125, 0.2183], ["Si", 0.1223, 0.875, 0.2183], ["Ge", 0.3778, 0.625, 0.2183], ["Si", 0.6223, 0.375, 0.2183], ["Ge", 0.8778, 0.125, 0.2183], ["Si", 0.6223, 0.875, 0.2183], ["Ge", 0.8778, 0.625, 0.2183], ["Si", 0.0027, 0.25, 0.1746], ["Ge", 0.2472, 0.0, 0.1746], ["Si", 0.0027, 0.75, 0.1746], ["Ge", 0.2472, 0.5, 0.1746], ["Si", 0.5027, 0.25, 0.1746], ["Ge", 0.7472, 0.0, 0.1746], ["Si", 0.5027, 0.75, 0.1746], ["Ge", 0.7472, 0.5, 0.1746], ["Si", 0.1223, 0.125, 0.131], ["Ge", 0.3778, 0.375, 0.131], ["Si", 0.1223, 0.625, 0.131], ["Ge", 0.3778, 0.875, 0.131], ["Si", 0.6223, 0.125, 0.131], ["Ge", 0.8778, 0.375, 0.131], ["Si", 0.6223, 0.625, 0.131], ["Ge", 0.8778, 0.875, 0.131], ["Si", 0.0004, 0.0036, 0.0861], ["Ge", 0.2445, 0.2506, 0.0843], ["Si", 0.0043, 0.4975, 0.0882], ["Ge", 0.251, 0.7483, 0.0877], ["Si", 0.4915, 0.0101, 0.0873], ["Ge", 0.7491, 0.2481, 0.086], ["Si", 0.5069, 0.5, 0.0841], ["Ge", 0.7408, 0.7539, 0.0874], ["Si", 0.1087, 0.3675, 0.0414], ["Ge", 0.374, 0.1298, 0.0365], ["Si", 0.1215, 0.8705, 0.0453], ["Ge", 0.386, 0.6348, 0.0412], ["Si", 0.6235, 0.368, 0.0389], ["Ge", 0.8925, 0.1419, 0.04], ["Si", 0.6076, 0.8832, 0.0463], ["Ge", 0.878, 0.627, 0.048], ["Si", 0.9842, 0.2822, 0.9773], ["Ge", 0.246, 0.9773, 0.9953], ["Si", 0.0144, 0.7315, 0.0044], ["Ge", 0.2313, 0.5195, 0.0055], ["Si", 0.5175, 0.2361, 0.9896], ["Ge", 0.7272, 0.0236, 0.0072], ["Si", 0.4796, 0.7878, 0.9966], ["Ge", 0.7789, 0.4855, 0.0012], ["O", 0.8894, 0.3797, 0.449], ["O", 0.0963, 0.9131, 0.8373], ["Y", 0.8754, 0.3978, 0.526], ["Y", 0.7686, 0.0861, 0.7182], ["O", 0.9995, 0.2862, 0.7895], ["O", 0.4435, 0.8201, 0.5437], ["O", 0.2122, 0.6989, 0.4828], ["O", 0.4449, 0.4982, 0.5462], ["Y", 0.9867, 0.0989, 0.8184], ["O", 0.9902, 0.5418, 0.5766], ["O", 0.4581, 0.024, 0.8064], ["O", 0.844, 0.3212, 0.5942], ["Er", 0.5526, 0.597, 0.8154], ["O", 0.105, 0.6506, 0.7999], ["Y", 0.4457, 0.1712, 0.7609], ["O", 0.0494, 0.0437, 0.4813], ["O", 0.4321, 0.2574, 0.6991], ["O", 0.9149, 0.4956, 0.8791], ["Y", 0.096, 0.6474, 0.6374], ["O", 0.9074, 0.1845, 0.9517], ["O", 0.0578, 0.7612, 0.7083], ["O", 0.8102, 0.9797, 0.5759], ["O", 0.365, 0.8804, 0.4534], ["O", 0.8937, 0.5467, 0.7561], ["O", 0.9062, 0.4106, 0.9744], ["Y", 0.6188, 0.3582, 0.6859], ["O", 0.1857, 0.8523, 0.631], ["Y", 0.2358, 0.1861, 0.9158], ["O", 0.5521, 0.537, 0.8827], ["O", 0.2747, 0.5001, 0.953], ["O", 0.0601, 0.1316, 0.5985], ["Er", 0.521, 0.1683, 0.8582], ["O", 0.4548, 0.2893, 0.9476], ["O", 0.3736, 0.8786, 0.9763], ["O", 0.7092, 0.4898, 0.5491], ["O", 0.9683, 0.5107, 0.6667], ["O", 0.7029, 0.26, 0.8742], ["O", 0.1405, 0.163, 0.8587], ["Y", 0.4776, 0.0679, 0.6695], ["Er", 0.5643, 0.3625, 0.5216], ["O", 0.904, 0.7439, 0.6365], ["Er", 0.8121, 0.5605, 0.6097], ["O", 0.169, 0.0063, 0.9466], ["O", 0.2902, 0.0439, 0.6976], ["Er", 0.1938, 0.3378, 0.8194], ["O", 0.0851, 0.7007, 0.8983], ["Y", 0.2246, 0.8256, 0.5346], ["O", 0.192, 0.4736, 0.873], ["Y", 0.3797, 0.5363, 0.6054], ["O", 0.027, 0.0238, 0.7536], ["Er", 0.2226, 0.6761, 0.853], ["Y", 0.7294, 0.4525, 0.8924], ["O", 0.7149, 0.7523, 0.489], ["Y", 0.7571, 0.7542, 0.9404], ["O", 0.8682, 0.7903, 0.786], ["Er", 0.0644, 0.5128, 0.9226], ["O", 0.4776, 0.6525, 0.7493], ["O", 0.8907, 0.012, 0.8727], ["Y", 0.7354, 0.1561, 0.5988], ["Er", 0.2761, 0.9988, 0.8327], ["O", 0.2698, 0.2274, 0.4924], ["O", 0.8206, 0.7652, 0.8775], ["Y", 0.2754, 0.6099, 0.7579], ["O", 0.7087, 0.5344, 0.6708], ["Y", 0.2807, 0.3993, 0.6848], ["Y", 0.97, 0.3962, 0.7269], ["Y", 0.7258, 0.859, 0.6296], ["O", 0.7371, 0.7307, 0.5747], ["Er", 0.3871, 0.449, 0.8999], ["O", 0.2864, 0.0117, 0.5528], ["O", 0.733, 0.5601, 0.9544], ["Y", 0.4787, 0.0282, 0.542], ["Er", 0.1475, 0.5167, 0.5372], ["O", 0.8424, 0.01, 0.6595], ["Er", 0.0221, 0.8818, 0.9033], ["O", 0.5719, 0.2, 0.5616], ["O", 0.5111, 0.6831, 0.6147], ["O", 0.6946, 0.783, 0.6932], ["O", 0.3442, 0.8262, 0.8633], ["O", 0.418, 0.3776, 0.4557], ["Er", 0.1521, 0.146, 0.7275], ["O", 0.7316, 0.2776, 0.492], ["O", 0.5649, 0.2738, 0.7974], ["Y", 0.7511, 0.9006, 0.8308], ["O", 0.0125, 0.5301, 0.4863], ["O", 0.5555, 0.7628, 0.9537], ["Er", 0.8645, 0.6814, 0.7065], ["O", 0.2634, 0.6173, 0.6839], ["O", 0.7804, 0.2903, 0.7286], ["O", 0.2117, 0.4203, 0.7502], ["O", 0.2591, 0.1688, 0.7835], ["O", 0.1054, 0.6235, 0.9885], ["O", 0.2378, 0.6647, 0.5784], ["Y", 0.9011, 0.6121, 0.8218], ["Er", 0.5423, 0.6562, 0.6836], ["Y", 0.7561, 0.2979, 0.7998], ["O", 0.2098, 0.4359, 0.6179], ["O", 0.0675, 0.3306, 0.5422], ["O", 0.3582, 0.2885, 0.8638], ["O", 0.4648, 0.4697, 0.6638], ["Er", 0.0375, 0.3257, 0.6156], ["O", 0.5379, 0.0344, 0.4773], ["Er", 0.7699, 0.1055, 0.9144], ["O", 0.3584, 0.558, 0.8197], ["Y", 0.468, 0.8959, 0.9058], ["O", 0.9452, 0.7881, 0.9643], ["O", 0.3745, 0.0605, 0.8919], ["Y", 0.0543, 0.8313, 0.7736], ["Y", 0.241, 0.8495, 0.6965], ["O", 0.6241, 0.136, 0.9772], ["O", 0.2808, 0.8301, 0.7663], ["O", 0.5977, 0.7885, 0.8118], ["O", 0.0988, 0.2862, 0.6836], ["Y", 0.4895, 0.8627, 0.7611], ["O", 0.5399, 0.9747, 0.6109], ["O", 0.1035, 0.3091, 0.9487], ["Y", 0.5826, 0.6624, 0.5344], ["O", 0.4359, 0.846, 0.6817], ["O", 0.6235, 0.998, 0.8803], ["Er", 0.1394, 0.1401, 0.5329], ["O", 0.8834, 0.8848, 0.4581], ["Y", 0.8551, 0.8399, 0.5322], ["Er", 0.0074, 0.9528, 0.6164], ["O", 0.5756, 0.5411, 0.4735], ["O", 0.6501, 0.1825, 0.6599], ["O", 0.728, 0.4926, 0.8218], ["O", 0.7593, 0.9479, 0.9591], ["O", 0.5739, 0.0338, 0.7279], ["O", 0.7919, 0.0906, 0.7923], ["Y", 0.3934, 0.8329, 0.6108], ["O", 0.0379, 0.8618, 0.5542]]}, "structure_after_r2scan": {"lattice_angstrom": [[11.106, 0.0, 0.0], [0.0, 11.106, 0.0], [0.0, 0.0, 31.796]], "sites_fractional": [["Si", 0.9859, 0.9723, 0.4413], ["Ge", 0.2828, 0.2687, 0.4418], ["Si", 0.9888, 0.4745, 0.4391], ["Ge", 0.2654, 0.7601, 0.4324], ["Si", 0.4749, 0.9705, 0.4373], ["Ge", 0.7648, 0.2649, 0.4355], ["Si", 0.4984, 0.4731, 0.4357], ["Ge", 0.7617, 0.7692, 0.4366], ["Si", 0.1322, 0.3736, 0.3968], ["Ge", 0.3802, 0.1205, 0.3951], ["Si", 0.1191, 0.8729, 0.3934], ["Ge", 0.3874, 0.6179, 0.3942], ["Si", 0.6247, 0.37, 0.39], ["Ge", 0.8835, 0.1162, 0.3967], ["Si", 0.6183, 0.8747, 0.3933], ["Ge", 0.8845, 0.6235, 0.3969], ["Si", 0.0062, 0.2483, 0.3519], ["Ge", 0.2445, 0.002, 0.3502], ["Si", 0.0019, 0.7479, 0.3496], ["Ge", 0.2484, 0.5008, 0.3503], ["Si", 0.5008, 0.245, 0.3489], ["Ge", 0.7467, 0.0016, 0.3505], ["Si", 0.5044, 0.7467, 0.3492], ["Ge", 0.7509, 0.5034, 0.3501], ["Si", 0.1223, 0.125, 0.3056], ["Ge", 0.3778, 0.375, 0.3056], ["Si", 0.1223, 0.625, 0.3056], ["Ge", 0.3778, 0.875, 0.3056], ["Si", 0.6223, 0.125, 0.3056], ["Ge", 0.8778, 0.375, 0.3056], ["Si", 0.6223, 0.625, 0.3056], ["Ge", 0.8778, 0.875, 0.3056], ["Si", 0.0027, 0.0, 0.262], ["Ge", 0.2472, 0.25, 0.262], ["Si", 0.0027, 0.5, 0.262], ["Ge", 0.2472, 0.75, 0.262], ["Si", 0.5027, 0.0, 0.262], ["Ge", 0.7472, 0.25, 0.262], ["Si", 0.5027, 0.5, 0.262], ["Ge", 0.7472, 0.75, 0.262], ["Si", 0.1223, 0.375, 0.2183], ["Ge", 0.3778, 0.125, 0.2183], ["Si", 0.1223, 0.875, 0.2183], ["Ge", 0.3778, 0.625, 0.2183], ["Si", 0.6223, 0.375, 0.2183], ["Ge", 0.8778, 0.125, 0.2183], ["Si", 0.6223, 0.875, 0.2183], ["Ge", 0.8778, 0.625, 0.2183], ["Si", 0.0027, 0.25, 0.1746], ["Ge", 0.2472, 0.0, 0.1746], ["Si", 0.0027, 0.75, 0.1746], ["Ge", 0.2472, 0.5, 0.1746], ["Si", 0.5027, 0.25, 0.1746], ["Ge", 0.7472, 0.0, 0.1746], ["Si", 0.5027, 0.75, 0.1746], ["Ge", 0.7472, 0.5, 0.1746], ["Si", 0.1223, 0.125, 0.131], ["Ge", 0.3778, 0.375, 0.131], ["Si", 0.1223, 0.625, 0.131], ["Ge", 0.3778, 0.875, 0.131], ["Si", 0.6223, 0.125, 0.131], ["Ge", 0.8778, 0.375, 0.131], ["Si", 0.6223, 0.625, 0.131], ["Ge", 0.8778, 0.875, 0.131], ["Si", 0.9972, 0.0064, 0.085], ["Ge", 0.2423, 0.2561, 0.0858], ["Si", 0.0045, 0.4988, 0.0875], ["Ge", 0.249, 0.7477, 0.0875], ["Si", 0.4928, 0.0095, 0.089], ["Ge", 0.7486, 0.2487, 0.0847], ["Si", 0.5039, 0.5008, 0.0838], ["Ge", 0.7411, 0.7555, 0.0881], ["Si", 0.109, 0.3682, 0.0399], ["Ge", 0.375, 0.1324, 0.0416], ["Si", 0.1182, 0.8702, 0.0453], ["Ge", 0.3806, 0.6321, 0.0394], ["Si", 0.6177, 0.3664, 0.0381], ["Ge", 0.8896, 0.1448, 0.0351], ["Si", 0.6081, 0.8833, 0.0472], ["Ge", 0.8772, 0.6321, 0.0475], ["Si", 0.9523, 0.2858, 0.9743], ["Ge", 0.2503, 0.9874, 0.0029], ["Si", 0.0165, 0.7305, 0.0021], ["Ge", 0.2284, 0.5159, 0.0007], ["Si", 0.5061, 0.2294, 0.9904], ["Ge", 0.721, 0.0258, 0.0068], ["Si", 0.4737, 0.7916, 0.9996], ["Ge", 0.7725, 0.4887, 0.0034], ["O", 0.8822, 0.3754, 0.449], ["O", 0.0785, 0.9053, 0.8352], ["Y", 0.8758, 0.37, 0.5253], ["Y", 0.7563, 0.0624, 0.7195], ["O", 0.9798, 0.2812, 0.7898], ["O", 0.4442, 0.7949, 0.545], ["O", 0.2079, 0.701, 0.4796], ["O", 0.4564, 0.4695, 0.5493], ["Y", 0.9733, 0.0886, 0.8174], ["O", 0.9876, 0.5099, 0.5766], ["O", 0.427, 0.02, 0.8063], ["O", 0.8409, 0.2951, 0.5982], ["Er", 0.5552, 0.5899, 0.8181], ["O", 0.1009, 0.6302, 0.7962], ["Y", 0.4049, 0.1677, 0.7609], ["O", 0.048, 0.0302, 0.4821], ["O", 0.4151, 0.2289, 0.6957], ["O", 0.9045, 0.4746, 0.8795], ["Y", 0.0914, 0.6173, 0.6315], ["O", 0.8439, 0.2392, 0.9433], ["O", 0.037, 0.7593, 0.707], ["O", 0.8101, 0.9499, 0.5755], ["O", 0.3673, 0.8777, 0.4523], ["O", 0.8885, 0.5325, 0.7524], ["O", 0.9129, 0.4299, 0.9813], ["Y", 0.6047, 0.333, 0.6862], ["O", 0.1849, 0.8191, 0.6285], ["Y", 0.2316, 0.1952, 0.9204], ["O", 0.5505, 0.5162, 0.8821], ["O", 0.2613, 0.4865, 0.9469], ["O", 0.0604, 0.1016, 0.6005], ["Er", 0.5025, 0.1578, 0.8551], ["O", 0.4324, 0.2731, 0.949], ["O", 0.37, 0.8852, 0.98], ["O", 0.712, 0.459, 0.5493], ["O", 0.9574, 0.4922, 0.6647], ["O", 0.6796, 0.2433, 0.87], ["O", 0.1284, 0.1556, 0.861], ["Y", 0.4676, 0.041, 0.672], ["Er", 0.5707, 0.3363, 0.5219], ["O", 0.9069, 0.7202, 0.6322], ["Er", 0.8075, 0.527, 0.6083], ["O", 0.1797, 0.0404, 0.9574], ["O", 0.2755, 0.0103, 0.7005], ["Er", 0.1715, 0.3162, 0.8203], ["O", 0.0539, 0.6798, 0.8894], ["Y", 0.2242, 0.8002, 0.5357], ["O", 0.1741, 0.4641, 0.8678], ["Y", 0.3792, 0.5084, 0.6061], ["O", 0.9898, 0.0079, 0.7508], ["Er", 0.2055, 0.6757, 0.8506], ["Y", 0.7241, 0.4274, 0.8959], ["O", 0.7113, 0.7376, 0.4883], ["Y", 0.744, 0.7488, 0.9484], ["O", 0.8632, 0.7697, 0.7986], ["Er", 0.0545, 0.5013, 0.9204], ["O", 0.479, 0.6294, 0.7517], ["O", 0.8731, 0.011, 0.8714], ["Y", 0.7346, 0.1263, 0.6025], ["Er", 0.2523, 0.0003, 0.8385], ["O", 0.2438, 0.2391, 0.4943], ["O", 0.7997, 0.7752, 0.886], ["Y", 0.2817, 0.5829, 0.7617], ["O", 0.7002, 0.5039, 0.6681], ["Y", 0.2695, 0.3784, 0.6869], ["Y", 0.9395, 0.3707, 0.7242], ["Y", 0.7222, 0.831, 0.6275], ["O", 0.7364, 0.6989, 0.5737], ["Er", 0.3713, 0.4515, 0.89], ["O", 0.2877, 0.9934, 0.5498], ["O", 0.7228, 0.5509, 0.9547], ["Y", 0.4814, 0.003, 0.5422], ["Er", 0.1468, 0.4708, 0.5397], ["O", 0.8299, 0.9905, 0.6573], ["Er", 0.977, 0.853, 0.8962], ["O", 0.5759, 0.1757, 0.562], ["O", 0.5079, 0.6567, 0.6175], ["O", 0.6997, 0.7527, 0.6903], ["O", 0.3145, 0.8277, 0.8684], ["O", 0.4105, 0.3676, 0.4561], ["Er", 0.1283, 0.1103, 0.724], ["O", 0.7325, 0.257, 0.4906], ["O", 0.5445, 0.2567, 0.7932], ["Y", 0.7321, 0.8938, 0.8329], ["O", 0.0229, 0.5025, 0.4881], ["O", 0.5441, 0.7637, 0.9554], ["Er", 0.8684, 0.6543, 0.6994], ["O", 0.2392, 0.5894, 0.6882], ["O", 0.7649, 0.2687, 0.7281], ["O", 0.2531, 0.3839, 0.7567], ["O", 0.214, 0.1379, 0.7826], ["O", 0.1064, 0.6247, 0.9838], ["O", 0.2342, 0.626, 0.5756], ["Y", 0.9034, 0.5804, 0.82], ["Er", 0.5442, 0.6343, 0.6859], ["Y", 0.7336, 0.2807, 0.8005], ["O", 0.2038, 0.4062, 0.6167], ["O", 0.0557, 0.2965, 0.5461], ["O", 0.3466, 0.2844, 0.8583], ["O", 0.4521, 0.4531, 0.6683], ["Er", 0.032, 0.2923, 0.616], ["O", 0.534, 0.031, 0.4781], ["Er", 0.7482, 0.0986, 0.9129], ["O", 0.3603, 0.5664, 0.8284], ["Y", 0.4485, 0.8957, 0.9084], ["O", 0.9453, 0.7862, 0.9621], ["O", 0.3604, 0.0616, 0.8923], ["Y", 0.0362, 0.8146, 0.7735], ["Y", 0.2295, 0.8112, 0.6959], ["O", 0.6111, 0.1289, 0.9768], ["O", 0.2682, 0.7968, 0.7655], ["O", 0.5782, 0.7823, 0.8149], ["O", 0.0867, 0.2683, 0.6868], ["Y", 0.4652, 0.8519, 0.7646], ["O", 0.5398, 0.9483, 0.6128], ["O", 0.074, 0.3001, 0.9457], ["Y", 0.5831, 0.6364, 0.5337], ["O", 0.4295, 0.8156, 0.6832], ["O", 0.6031, 0.9944, 0.88], ["Er", 0.1388, 0.1165, 0.5332], ["O", 0.8816, 0.8753, 0.4586], ["Y", 0.8563, 0.8125, 0.5315], ["Er", 0.0019, 0.9221, 0.6155], ["O", 0.5757, 0.5175, 0.4753], ["O", 0.6389, 0.1565, 0.6618], ["O", 0.722, 0.4765, 0.8214], ["O", 0.7582, 0.9495, 0.959], ["O", 0.5584, 0.0117, 0.7303], ["O", 0.7743, 0.0742, 0.7926], ["Y", 0.3959, 0.8081, 0.6121], ["O", 0.038, 0.8411, 0.5545]]}, "definitions": "The barrier for holes is the channel's valence edge less the insulator's, and that for electrons is the insulator's conduction edge less the channel's. By our own rule, the glass's valence edge passes over one filled level for every 20 anions, which in oxides usually puts it 0.2 to 0.7 eV under the highest, and with nitrogen can put it further. Its conduction edge passes over up to as many empty levels that are spread over fewer than ten atoms.", "run_times": ["r²SCAN and HSE06 on the channel's crystal in our DFT code (8 atoms): 40 s on 16 vCPUs (AMD EPYC).", "melt, quench and vibrations of the glass with PET-MAD, 6 runs (100 atoms): 2,174 to 2,250 s each on 4 vCPUs (AMD EPYC).", "r²SCAN relaxation of the glass in our DFT code, 6 runs (100 atoms): 109 to 441 s each on 16 vCPUs (AMD EPYC, Intel Xeon).", "levels of the glass in our DFT code, once with HSE06 and twice with dielectric-dependent PBE0, 6 runs (100 atoms): 219 to 550 s each on 16 vCPUs (AMD EPYC, Intel Xeon).", "melt and quench of the insulator on the channel with PET-MAD, 10 runs (219 atoms): 588 to 1,283 s each on 16 vCPUs (AMD EPYC, Intel Xeon).", "r²SCAN relaxation of the stack in our DFT code, 10 runs (219 atoms): 233 to 487 s each on 16 vCPUs (AMD EPYC, Intel Xeon)."]}